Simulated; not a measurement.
{"material": "amorphous SiO₂/largely crystalline HfO₂ with an oxide layer of 75% Ta and 25% Zr", "family": "dipole layers between amorphous silica and largely crystalline hafnia", "design": {"dopant": "Zr", "codopant": "Ta", "share": 75}, "added_cations_1e14_per_cm2": {"Ta": 5.44, "Zr": 1.81}, "method": "Learned potentials made this structure. NEP89 quenched the two films, and PET-MAD relaxed them, and then, with every mass set to 25 u, melted the middle of the stack at 5000 K, held it at 3200 K for 4.5 ps, cooled it to 1400 K in 9 ps and then to 100 K, and relaxed it. r²SCAN at 500 eV (PAW, Γ point, dipole correction) then relaxed it for up to 12 steps, towards 0.12 eV/Å. Atoms tagged 0 stayed where the potentials put them, and those tagged 2 moved as one body. The undoped stacks' and crystalline oxides' values were calculated beforehand in the DFT code, with the same PAW files. A threshold shift is the vacuum step of a blank, which is the same stack with a layer of HfO₂, less this stack's.", "check_against_measurements": "This method missed its check: for six elements, differences between mean shifts were 0.32 V off, where 0.25 was allowed and predicting no change gives 0.44. That supports a large change's direction, and not its size. The other quantities are unchecked. No measured shift was compared for Zr.", "limits": "There is no silicon channel, gate metal or fixed charge, and the layer was put at the interface by hand. The potentials have no explicit long-range electrostatics. PET-MAD's energies favour large dipoles more than r²SCAN's do, so it probably exaggerates differences between layers. The slab's free faces can set its gap. The melt's height is fixed by an assumed volume for each oxide, which the added thickness mostly repeats.", "note": "This is one small glass. Its step scatters from glass to glass by 0.6 to 1.2 V, depending on the layer, so only the mean of many is a prediction. A state's shares are as the DFT code divides it among the atoms, and another division would give other shares.", "zero_of_the_shifts": "The blank only adds HfO₂ to HfO₂, which should shift nothing, yet its vacuum step lies 0.26 ± 0.05 V from that of the stack with no layer, for an unknown cause. So the zero of these shifts is unsure by about that much, and those from the blank were mostly more negative than the measured ones. This layer's mean shift is negative from the blank and positive from the stack with no layer, so the calculation doesn't show which way it moves a threshold.", "threshold_shift_of_all_cells_V": {"mean": -0.092, "standard_error": 0.071, "cells": 126, "mean_from_the_stack_with_no_layer": 0.18}, "r2SCAN": {"vacuum_step_hafnia_less_silica_eV": -0.562, "slab_gap_eV": 3.973, "highest_filled_state_shares": {"O": 0.95, "Si": 0.0, "Hf": 0.05, "Ta": 0.0, "Zr": 0.0}, "lowest_empty_state_shares": {"O": 0.44, "Si": 0.24, "Hf": 0.01, "Ta": 0.25, "Zr": 0.06}, "threshold_shift_V": -1.279, "largest_force_left_eV_per_angstrom": 0.103, "dopants": {"Ta": {"effective_coordination_number": 4.76, "oxygen_bond_angstrom": 1.913, "share_of_its_oxygens_on_Si": 0.42, "share_of_its_oxygens_on_Hf": 0.31}, "Zr": {"effective_coordination_number": 4.43, "oxygen_bond_angstrom": 1.987, "share_of_its_oxygens_on_Si": 0.33, "share_of_its_oxygens_on_Hf": 0.22}}, "Si_O_Si_bridges": 40, "oxygens_on_one_Si": 15, "O_O_bonds": 0}, "structure_from_the_learned_potentials": {"cell_angstrom": [10.5, 10.5, 30.0], "elements": "O Si O Si O O Si Si O Si O Si O O O O Si O O O O Si Si O O O Si O O O O O Si O O O O Si O O O O Si O O Si Si Si O O O Si O O Si O O O O O O Si Si O O O O O Si Si Si Si O Hf O O Hf O O O Hf Hf O O O Hf O Hf O Hf O O Hf O O O O Hf O O O O O Hf Hf O O Hf Hf O O Hf Hf O Hf O O Hf O O O O O O O O Hf O Hf O Hf O O O O O O Hf O O O Hf Hf Hf Ta Zr O Ta Ta O O O O O Ta O O O Zr O Ta O O O Ta O O O O O O", "tags": "001110000111110001010111100110010101011101101011111100110110000000000011112222222112121111212222121111112121222222222121111222211122121211112111111111111111111111111111111", "positions_angstrom": [[10.264, 2.8, 5.573], [2.263, 7.018, 7.117], [0.758, 3.034, 17.782], [8.468, 9.881, 11.264], [3.411, 6.699, 11.219], [3.798, 2.827, 8.362], [10.419, 5.594, 7.612], [8.931, 3.667, 6.081], [3.517, 6.931, 6.114], [8.373, 6.557, 14.108], [5.216, 1.577, 10.202], [4.275, 2.775, 9.866], [7.221, 4.124, 11.169], [5.373, 9.618, 11.108], [2.628, 7.058, 8.697], [5.298, 7.05, 7.938], [6.586, 6.3, 8.53], [8.846, 6.232, 10.552], [7.691, 7.498, 8.595], [6.275, 6.066, 10.121], [1.378, 5.684, 6.934], [0.6, 0.632, 12.47], [5.937, 9.71, 12.639], [8.988, 2.441, 9.986], [1.489, 0.5, 11.078], [4.754, 1.205, 6.42], [3.985, 2.627, 6.758], [7.505, 0.276, 10.292], [0.648, 2.164, 12.97], [5.816, 10.239, 8.391], [1.142, 0.468, 6.203], [7.247, 6.758, 15.293], [9.658, 3.0, 8.643], [5.788, 0.756, 13.085], [2.437, 2.69, 6.209], [5.91, 5.055, 18.908], [10.167, 6.987, 8.389], [7.456, 5.737, 11.224], [3.616, 3.513, 13.632], [7.509, 9.278, 12.453], [7.506, 3.908, 5.295], [3.197, 9.248, 10.01], [5.943, 0.097, 9.957], [3.308, 9.922, 7.513], [7.938, 2.093, 12.522], [5.055, 7.336, 6.35], [1.624, 9.722, 10.112], [9.05, 7.424, 9.476], [3.798, 3.851, 10.845], [7.603, 1.113, 14.933], [1.196, 8.206, 10.646], [1.402, 2.957, 16.342], [1.452, 8.335, 6.609], [1.031, 9.946, 8.609], [2.718, 7.674, 10.186], [6.134, 3.139, 14.209], [5.306, 8.948, 6.127], [9.47, 7.796, 14.287], [9.28, 5.217, 14.194], [5.923, 6.235, 5.485], [10.247, 4.506, 8.795], [1.723, 9.815, 7.188], [6.281, 4.722, 6.056], [6.855, 5.044, 7.546], [4.933, 3.802, 6.128], [8.547, 2.899, 7.464], [9.44, 5.187, 6.391], [0.447, 2.175, 8.058], [0.943, 2.064, 6.488], [4.836, 10.209, 7.085], [6.869, 1.802, 13.716], [8.435, 3.078, 11.372], [9.632, 10.458, 18.866], [0.792, 8.84, 18.828], [0.786, 6.232, 24.642], [0.781, 8.674, 24.703], [9.536, 2.286, 24.28], [2.532, 6.281, 22.683], [4.281, 6.231, 24.64], [2.533, 1.034, 22.699], [2.532, 7.527, 24.272], [4.415, 3.705, 19.584], [4.389, 5.104, 21.073], [9.532, 9.006, 22.89], [4.609, 1.726, 16.116], [6.035, 2.286, 24.281], [4.178, 10.281, 21.107], [5.816, 0.933, 20.595], [1.065, 10.003, 13.519], [2.588, 6.461, 20.446], [6.029, 6.285, 22.682], [3.931, 9.609, 16.729], [0.785, 4.868, 23.165], [2.533, 3.752, 22.883], [7.784, 8.674, 24.705], [0.783, 3.43, 24.699], [7.796, 0.109, 20.85], [9.533, 7.53, 24.273], [2.58, 4.758, 19.275], [4.449, 7.514, 20.298], [9.608, 5.171, 19.126], [3.561, 2.002, 18.654], [8.122, 2.4, 17.625], [9.507, 6.569, 20.541], [4.283, 10.12, 23.181], [0.863, 10.264, 21.007], [9.536, 6.282, 22.686], [0.612, 3.893, 19.536], [7.784, 10.122, 23.183], [6.034, 3.756, 22.886], [7.784, 0.988, 24.658], [2.534, 2.283, 24.281], [0.783, 10.12, 23.182], [9.537, 3.752, 22.881], [7.786, 4.868, 23.162], [0.786, 0.986, 24.658], [4.281, 8.672, 24.701], [9.768, 1.035, 20.576], [4.284, 0.986, 24.656], [7.749, 5.098, 20.967], [2.792, 3.761, 16.177], [5.745, 9.97, 19.142], [2.282, 10.392, 18.721], [6.034, 9.01, 22.893], [7.787, 3.431, 24.696], [6.034, 1.038, 22.699], [6.032, 7.528, 24.272], [2.591, 7.716, 18.714], [7.839, 9.157, 19.132], [1.071, 2.258, 20.605], [4.283, 4.868, 23.164], [2.532, 9.006, 22.89], [6.438, 7.466, 18.457], [9.534, 1.032, 22.7], [7.957, 5.1, 17.283], [7.781, 6.233, 24.636], [0.295, 3.361, 15.272], [2.618, 0.976, 20.531], [0.849, 7.581, 20.498], [6.268, 2.621, 19.62], [4.282, 3.429, 24.697], [7.857, 3.841, 18.928], [4.51, 8.436, 18.425], [6.157, 6.408, 20.544], [4.034, 7.829, 14.929], [3.354, 5.134, 12.485], [5.108, 8.839, 13.724], [3.272, 0.801, 17.182], [0.345, 8.939, 15.022], [2.254, 8.148, 14.81], [1.836, 1.346, 16.149], [7.598, 9.671, 17.243], [4.171, 2.326, 21.014], [5.358, 4.736, 16.304], [6.51, 6.101, 16.941], [9.645, 3.99, 11.877], [0.654, 8.528, 16.839], [9.168, 8.809, 10.276], [8.501, 0.758, 16.629], [4.698, 7.269, 16.635], [4.521, 3.412, 15.264], [9.62, 0.225, 11.95], [0.786, 5.195, 21.111], [7.693, 7.723, 20.749], [0.113, 3.997, 13.491], [9.247, 2.84, 20.032], [9.428, 7.904, 18.942], [7.454, 6.383, 12.718], [4.145, 6.225, 14.026], [10.026, 10.48, 15.557], [1.458, 5.152, 12.99]]}, "structure_after_r2SCAN": {"cell_angstrom": [10.5, 10.5, 30.0], "elements": "O Si O Si O O Si Si O Si O Si O O O O Si O O O O Si Si O O O Si O O O O O Si O O O O Si O O O O Si O O Si Si Si O O O Si O O Si O O O O O O Si Si O O O O O Si Si Si Si O Hf O O Hf O O O Hf Hf O O O Hf O Hf O Hf O O Hf O O O O Hf O O O O O Hf Hf O O Hf Hf O O Hf Hf O Hf O O Hf O O O O O O O O Hf O Hf O Hf O O O O O O Hf O O O Hf Hf Hf Ta Zr O Ta Ta O O O O O Ta O O O Zr O Ta O O O Ta O O O O O O", "tags": "001110000111110001010111100110010101011101101011111100110110000000000011112222222112121111212222121111112121222222222121111222211122121211112111111111111111111111111111111", "positions_angstrom": [[10.264, 2.8, 5.573], [2.263, 7.018, 7.117], [1.097, 2.384, 17.704], [8.517, 9.863, 11.221], [3.359, 6.621, 11.25], [3.798, 2.827, 8.362], [10.419, 5.594, 7.612], [8.931, 3.667, 6.081], [3.517, 6.931, 6.114], [8.502, 6.302, 14.147], [5.174, 1.526, 10.207], [4.262, 2.746, 9.869], [7.425, 4.088, 11.202], [5.421, 9.52, 11.072], [2.628, 7.058, 8.697], [5.298, 7.05, 7.938], [6.586, 6.3, 8.53], [8.908, 6.276, 10.564], [7.691, 7.498, 8.595], [6.35, 5.998, 10.132], [1.378, 5.684, 6.934], [0.695, 0.432, 12.476], [6.03, 9.611, 12.591], [9.052, 2.398, 9.988], [1.54, 0.427, 11.061], [4.754, 1.205, 6.42], [3.985, 2.627, 6.758], [7.511, 0.292, 10.318], [0.828, 1.933, 13.042], [5.816, 10.239, 8.391], [1.142, 0.468, 6.203], [7.367, 6.439, 15.322], [9.658, 3.0, 8.643], [5.922, 0.682, 12.97], [2.437, 2.69, 6.209], [6.202, 4.562, 18.83], [10.167, 6.987, 8.389], [7.554, 5.7, 11.231], [4.051, 3.375, 13.431], [7.588, 9.155, 12.365], [7.506, 3.908, 5.295], [3.217, 9.175, 10.013], [5.951, 0.074, 9.966], [3.308, 9.922, 7.513], [8.134, 2.048, 12.576], [5.055, 7.336, 6.35], [1.648, 9.662, 10.089], [9.062, 7.444, 9.458], [3.807, 3.864, 10.806], [7.749, 0.626, 14.778], [1.188, 8.161, 10.629], [1.511, 2.387, 16.18], [1.452, 8.335, 6.609], [1.031, 9.946, 8.609], [2.708, 7.613, 10.208], [6.444, 2.882, 14.393], [5.306, 8.948, 6.127], [9.634, 7.499, 14.319], [9.353, 4.925, 14.237], [5.923, 6.235, 5.485], [10.247, 4.506, 8.795], [1.723, 9.815, 7.188], [6.281, 4.722, 6.056], [6.855, 5.044, 7.546], [4.933, 3.802, 6.128], [8.547, 2.899, 7.464], [9.44, 5.187, 6.391], [0.447, 2.175, 8.058], [0.943, 2.064, 6.488], [4.836, 10.209, 7.085], [7.067, 1.58, 13.712], [8.62, 3.031, 11.418], [9.935, 9.919, 18.788], [1.082, 8.35, 18.828], [1.116, 5.646, 24.517], [1.11, 8.088, 24.579], [9.865, 1.7, 24.156], [2.861, 5.695, 22.559], [4.611, 5.645, 24.516], [2.862, 0.448, 22.575], [2.861, 6.941, 24.148], [4.725, 3.181, 19.469], [4.689, 4.558, 20.959], [9.862, 8.42, 22.766], [4.777, 1.351, 15.938], [6.364, 1.7, 24.156], [4.511, 9.732, 20.976], [6.156, 0.417, 20.482], [1.159, 9.709, 13.41], [2.877, 5.901, 20.341], [6.359, 5.699, 22.558], [4.306, 9.217, 16.538], [1.115, 4.282, 23.041], [2.862, 3.166, 22.759], [8.113, 8.088, 24.581], [1.113, 2.844, 24.575], [8.117, -0.433, 20.741], [9.862, 6.944, 24.149], [2.884, 4.22, 19.148], [4.728, 6.986, 20.21], [9.938, 4.623, 18.961], [3.826, 1.545, 18.497], [8.368, 1.903, 17.503], [9.812, 5.999, 20.419], [4.612, 9.534, 23.057], [1.2, 9.686, 20.818], [9.865, 5.696, 22.562], [0.922, 3.327, 19.413], [8.114, 9.536, 23.059], [6.364, 3.17, 22.762], [8.114, 0.402, 24.534], [2.863, 1.697, 24.157], [1.112, 9.534, 23.058], [9.866, 3.166, 22.757], [8.116, 4.282, 23.038], [1.116, 0.4, 24.533], [4.611, 8.086, 24.577], [10.082, 0.512, 20.465], [4.614, 0.4, 24.532], [8.066, 4.554, 20.825], [2.825, 3.263, 15.836], [6.077, 9.497, 19.028], [2.765, 9.796, 18.61], [6.364, 8.424, 22.769], [8.116, 2.845, 24.572], [6.363, 0.452, 22.575], [6.362, 6.942, 24.148], [2.838, 7.186, 18.643], [8.164, 8.628, 19.022], [1.383, 1.697, 20.499], [4.612, 4.282, 23.04], [2.862, 8.42, 22.766], [6.686, 6.996, 18.417], [9.864, 0.446, 22.576], [8.131, 4.63, 17.154], [8.111, 5.647, 24.512], [0.236, 2.862, 15.336], [2.958, 0.437, 20.412], [1.138, 7.022, 20.448], [6.578, 2.119, 19.514], [4.612, 2.843, 24.573], [8.157, 3.352, 18.8], [4.718, 8.016, 18.404], [6.457, 5.897, 20.454], [4.286, 7.685, 14.971], [3.459, 5.062, 12.549], [5.277, 8.734, 13.715], [3.531, 0.371, 17.019], [0.565, 8.623, 14.979], [2.506, 7.952, 14.746], [2.066, 0.811, 15.969], [7.904, 9.124, 17.136], [4.49, 1.778, 20.88], [5.366, 4.352, 16.367], [6.665, 5.649, 16.928], [9.921, 3.836, 11.89], [0.907, 8.215, 16.776], [9.209, 8.866, 10.162], [8.649, 0.281, 16.478], [4.896, 6.886, 16.638], [4.679, 3.092, 15.168], [9.686, 0.144, 11.952], [1.098, 4.62, 20.984], [8.016, 7.18, 20.648], [0.228, 3.725, 13.611], [9.552, 2.296, 19.881], [9.755, 7.363, 18.849], [7.588, 6.259, 12.757], [4.403, 6.09, 13.996], [10.262, 10.183, 15.496], [1.636, 4.87, 13.311]]}, "run_times": ["melt and quench of 2 cells with the learned potential PET-MAD, 64 runs (171 atoms): 2,105 to 7,622 s each on 4 vCPUs (AMD EPYC, Intel Xeon).", "r²SCAN relaxation, 127 runs (171 atoms): 131 to 678 s each on 16 vCPUs (AMD EPYC, Intel Xeon).", "HSE06 single point, 4 runs (171 atoms): 549 to 724 s each on 16 vCPUs (AMD EPYC)."]}